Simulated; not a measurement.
{"formula": "Ce3CuS6", "space_group": "Cmc2_1", "property": "altermagnetism and spin splitting", "method": {"name": "r²SCAN", "program": "dft", "known_error": "Its classing of a given order agreed with a second analysis for all 137 antiferromagnets in our tests, and r²SCAN overstated the largest splitting by 40% in the one metal that we set against photoemission (Yang et al., arXiv:2405.12575)."}, "notes": ["These values belong to the calculated collinear order, which may well not be the real one, and another order would have others.", "The remaining notes are on the crystal's structure and ground state.", "r²SCAN leaves the 4f electron of trivalent Ce at the Fermi level, which can make an insulator a metal. A partly filled 4f shell has several states in r²SCAN, and a calculation can end in one that is up to 0.1 eV per atom above the lowest.", "Beside the open 4f shell of trivalent Ce, Eu or Yb, the gap in r²SCAN usually opens at the 4f levels, and was 4 to 8 times too narrow in our tests on five oxides.", "r²SCAN can choose the wrong magnetic order, or give one to a crystal that really has none."], "caution": "The crystal's structure or ground state is in some doubt; see the notes after the results.", "values": {"is_altermagnet": true, "largest_spin_moment_within_a_sphere_μB": 0.58, "wave_type": "d", "mean_splitting_in_the_top_1_eV_of_filled_states_eV": 0.003, "mean_splitting_in_the_bottom_1_eV_of_empty_states_eV": 0.004, "largest_splitting_in_those_filled_states_eV": 0.026, "is_clearly_below_other_sorts_of_order": false, "best_other_order_less_best_altermagnet_meV_per_magnetic_atom": 0.0}, "structure": {"cell": {"a": 10.829, "b": 13.308, "c": 6.466}, "sites": [["Ce", "4a", 0, 0.1108, 0], ["Ce", "8b", 0.1775, 0.396, 0.0856], ["Cu", "4a", 0, 0.302, 0.6357], ["S", "4a", 0, 0.2753, 0.2794], ["S", "4a", 0, 0.4634, 0.7724], ["S", "8b", 0.1597, 0.0265, 0.2914], ["S", "8b", 0.1663, 0.2325, 0.8058]], "relaxed_in": "r²SCAN", "starting_structure": "a calculated one from the Alexandria database"}, "ground_state": {"method": "r²SCAN", "program": "dft", "energy_above_hull_meV_per_atom": 27, "magnetic_order": "antiferromagnetic", "kind_of_order_is_decided_in_this_method": false}, "notes_on_the_results": {"notes": ["In the calculated order, spins are parallel out to 3.84 Å, and opposed in all of the Ce2–Ce2 pairs at 4.26 Å and in all at 5.29 Å. An element's sites are numbered as they come in the structure. The real crystal's pattern can be another.", "It is an altermagnet, of d-wave type. No translation or inversion takes one spin's atoms to the other's, but a twofold screw rotation does. So the two spins' bands are split, with a sign that changes across two surfaces through Γ. Of the orders that were searched, the best that isn't an altermagnet lies within 1 meV per magnetic atom of it, which is too close to rank. That compares the best order of each sort on the structure and k-points of the search's rougher runs, and so leaves out what each gains by relaxing. An order that alternates from cell to cell is no altermagnet. For each of the 5 distinct ways to double the cell, the one that is most like this order was also run, with no atom moved from this order's own relaxed structure. The lowest of those, which alternates across the (110) planes, lies within 1 meV per magnetic atom of it, which is too close to rank. The energy that is given for the best other order counts the lowest of the doubled cells too.", "The splittings leave out spin–orbit coupling, and are between each band and the same band of the other spin at its k-point. A mean splitting is over a mesh of 251 k-points that is skewed to keep off the planes where symmetry allows no splitting. The largest splitting found in the top 1 eV of the filled states is 0.026 eV, between −0.54 and −0.51 eV from the valence top, at a point near k = (0, 0.4, 0.4). Bands are paired in order of energy, which understates a splitting where they cross. Here k is in the reciprocal axes of the conventional cell.", "The remaining notes are on the crystal's structure and ground state.", "The magnetic order is undecided, since the lowest states are too close to rank with confidence."]}, "run_times": {"this_property": ["r²SCAN single point with band energies (20 atoms, 90 k-points, bands at 125 k-points, spin-polarised): 2.7 min on 16 vCPUs (Intel Xeon).", "r²SCAN single point, 6 runs (spin-polarised): from 61 s (20 atoms, 64 k-points) to 2.8 min (40 atoms, 32 k-points) on 16 vCPUs (Intel Xeon), summing to 11 min.", "Together these used 3.7 vCPU-hours."]}}